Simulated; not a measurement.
{"formula": "MnCrSb2O8", "space_group": "Cmmm", "property": "lattice thermal conductivity", "of": {"temperature_K": 300}, "method": {"name": "the phonons' Boltzmann equation with three-phonon, four-phonon and isotope scattering but none by spins, and wave-like tunnelling between branches, on forces from r²SCAN+U", "program": "The DFT code, phono3py 4.13 and FourPhonon 1.3, with our own scripts for the force constants", "known_error": "In our test of r²SCAN near 300 K on 44 crystals that are bonded in three dimensions, it lay typically 13% above single crystals' measured values and 50% above polycrystals', and one in ten was off by a factor of 2. None of those was a metal or a magnet, or held hydrogen."}, "notes": ["The conductivity is a mean over directions, for the perfect lattice as it is at 0 K, whether or not that survives to this temperature.", "The force constants were fitted to the forces in 58 randomly displaced supercells, with Born charges found by perturbation theory with PBEsol+U, on the crystal as relaxed in that, with a U of 2.8 eV on Cr and 3.9 eV on Mn.", "The strongest bonds set the cubic forces' share, which says little of a loosely held atom.", "The carriers' medians are weighted by the heat that each mode carries, and that of the free path needn't be the product of the other two. These medians follow whichever modes still carry the heat, so more scattering can raise them.", "The carriers' speed along a direction is only its part that way, and the figures that name no direction are of the mean.", "Branches are counted from the lowest at each wavevector.", "The phonons' mesh has 686 wavevectors, and a listed mode's share of the heat is that of all its equivalent wavevectors together. The modes nearest Γ also stand for the longer waves that the mesh misses, so their shares, and those of the lowest frequencies, depend on the mesh.", "Tunnelling between branches is in the conductivity, and is left out of the shares of the heat and of the medians.", "The grains' walls are taken to scatter every phonon. The values by axis within one grain include tunnelling.", "The crystal is taken as perfectly ordered, and any mixing of its elements on one kind of site, as in a solid solution, would usually lower the conductivity, and greatly if their masses differ widely.", "An element's sites are numbered in the order in which the structure lists them.", "The heat capacity and the diffusivity too are the vibrations' alone.", "Wavevectors q are in the reciprocal axes of the conventional cell.", "The values leave out spin–orbit coupling.", "The remaining notes are on the crystal's structure and ground state.", "In our tests on oxides, the gap in r²SCAN with a U missed measured ones by 0.5 eV on average, and was about as often too wide as too narrow.", "r²SCAN+U can choose the wrong magnetic order, or give one to a crystal that really has none."], "structure": {"cell": {"a": 6.42, "b": 6.768, "c": 6.093}, "sites": [["Mn", "2a", 0, 0, 0], ["Cr", "2d", 0, 0, 0.5], ["Sb", "4l", 0, 0.5, 0.2485], ["O", "4i", 0, 0.3117, 0], ["O", "4j", 0, 0.3068, 0.5], ["O", "8o", 0.1932, 0, 0.2486]], "relaxed_in": "r²SCAN+U (U = 1.7 eV on Mn and 1 eV on Cr)", "starting_structure": "a calculated one from the Alexandria database"}, "values": {"conductivity_W_per_m_K": 28, "conductivity_by_axis_W_per_m_K": {"a": 27, "b": 17, "c": 39}, "isotopically_pure_conductivity_W_per_m_K": 28, "conductivity_in_100_nm_grains_W_per_m_K": 16, "conductivity_by_axis_within_one_100_nm_grain_W_per_m_K": {"a": 14, "b": 9.6, "c": 24}, "frequency_below_which_heat_is_carried_in_100_nm_grains_cm-1": {"50%": 141, "90%": 308}, "percent_of_heat_by_the_lowest_three_branches_in_100_nm_grains": 50, "lattice_thermal_diffusivity_mm2_per_s": 10, "isochoric_heat_capacity_MJ_per_m3_K": 2.71, "heat_carriers": {"median_free_path_nm": 49, "median_speed_km_per_s": 3.8, "median_lifetime_ps": 13, "percent_of_heat_capacity_that_carries_half_the_heat": 2.0}, "heat_carriers_along_the_best_direction": {"median_speed_km_per_s": 3.4, "median_lifetime_ps": 8.1, "percent_of_heat_capacity_that_carries_half_the_heat": 1.8}, "heat_carriers_along_the_worst_direction": {"median_speed_km_per_s": 2.7, "median_lifetime_ps": 14, "percent_of_heat_capacity_that_carries_half_the_heat": 0.7}, "frequency_below_which_heat_is_carried_cm-1": {"50%": 109, "90%": 257}, "percent_of_heat_by_frequency_cm-1": {"0 to 50": 13, "50 to 100": 34, "100 to 150": 23, "150 to 200": 10, "200 to 250": 9, "250 to 300": 4, "300 to 350": 3, "over 350": 3}, "percent_of_heat_by_branch": {"1": 25, "2": 20, "3": 21, "4": 9, "5": 3, "6": 4, "7 to 36": 19}, "modes_that_carry_the_most_heat": [{"branch": 3, "at": "q = (0, 0, 1/7)", "equivalent_wavevectors": 2, "frequency_cm-1": 69, "speed_km_per_s": 8.8, "lifetime_ps": 65, "percent_of_heat": 3.3}, {"branch": 3, "at": "q = (1/7, 1/7, 0)", "equivalent_wavevectors": 4, "frequency_cm-1": 70, "speed_km_per_s": 8.1, "lifetime_ps": 37, "percent_of_heat": 2.5}, {"branch": 3, "at": "q = (0, 1/7, 1/7)", "equivalent_wavevectors": 4, "frequency_cm-1": 81, "speed_km_per_s": 7.9, "lifetime_ps": 33, "percent_of_heat": 2.2}, {"branch": 2, "at": "q = (1/7, 0, 1/7)", "equivalent_wavevectors": 4, "frequency_cm-1": 57, "speed_km_per_s": 5.2, "lifetime_ps": 76, "percent_of_heat": 2.2}, {"branch": 1, "at": "q = (0, 1/7, 0)", "equivalent_wavevectors": 2, "frequency_cm-1": 19, "speed_km_per_s": 2.7, "lifetime_ps": 520, "percent_of_heat": 2.1}, {"branch": 2, "at": "q = (0, 1/7, 0)", "equivalent_wavevectors": 2, "frequency_cm-1": 28, "speed_km_per_s": 3.8, "lifetime_ps": 220, "percent_of_heat": 1.9}, {"branch": 1, "at": "q = (1/7, 0, 0)", "equivalent_wavevectors": 2, "frequency_cm-1": 20, "speed_km_per_s": 2.7, "lifetime_ps": 420, "percent_of_heat": 1.9}, {"branch": 3, "at": "q = (1/7, 0, 0)", "equivalent_wavevectors": 2, "frequency_cm-1": 67, "speed_km_per_s": 8.8, "lifetime_ps": 32, "percent_of_heat": 1.5}], "heat_capacity_weighted_anharmonic_linewidth_percent_of_frequency": 0.91, "cubic_forces_at_classical_thermal_displacements_percent_of_harmonic": 13, "four_phonon_percent_of_heat_carrying_phonons_scattering": 4, "tunnelling_percent_of_conductivity": 1}, "ground_state": {"method": "r²SCAN+U", "program": "dft", "energy_above_hull_meV_per_atom": 18, "magnetic_order": "antiferromagnetic"}, "notes_on_the_results": {"notes": ["The forces are those of the antiferromagnetic state that was calculated, at 0 K. Its spins or orbitals then have less symmetry than the crystal, so the fit averages the force constants over their domains, and misses the harmonic forces by 1.3%. Heat that the spins carry is left out, and so is their scattering of phonons. That scattering would lower the lattice's part, above all where the spins are disordered. In our test at 300 K, MnF₂, MnO and MnTe, and NiO and Fe₂O₃ with a U, came out at 0.7 to 1.4 times their measured conductivities, but Cr₂O₃ at 3.4 times.", "The conductivity would be 4% higher without four-phonon scattering, and 1% lower in the relaxation-time approximation.", "Our own correction for the longest sound waves, which phono3py's mesh samples poorly, gives 11% of the conductivity.", "By the fitted force constants, the lowest optical mode at Γ is 123 cm⁻¹, with 100% of its kinetic energy on O (56% on O3 and 25% on O1); and the lowest mode of the waves that double the cell, at q = (0, 0, 1/2), is 91 cm⁻¹, moving the atoms mostly along a, with 48% of its kinetic energy on Sb, 29% on O (15% on O2 and 14% on O3) and 23% on Cr. A mode can be low because its atoms are heavy, so these shares needn't show which atom is held most loosely.", "A separate calculation of its harmonic spectrum, by frozen waves, found no imaginary mode at its own wavevectors."]}, "run_times": {"this_property": ["Drawing of randomly displaced supercells: 2 s on 4 vCPUs (AMD EPYC).", "r²SCAN+U single point, 62 runs (spin-polarised): from 25 s (96 atoms, 6 k-points) to 2.6 min (120 atoms, 12 k-points) on 16 vCPUs (AMD EPYC), summing to 72 min.", "PBEsol+U single point, 4 runs (24 atoms, spin-polarised): from 12 s (24 k-points, light settings) to 15 s (36 k-points) on 4 vCPUs (AMD EPYC), summing to 54 s.", "PBEsol+U single point (24 atoms, 144 k-points, spin-polarised): 17 s on 16 vCPUs (AMD EPYC).", "PBEsol+U search for the lowest filling of the orbitals, 2 runs (24 atoms, 18 k-points, spin-polarised, light settings): 10 to 13 s each on 4 vCPUs (AMD EPYC).", "PBEsol+U relaxation (24 atoms, 36 k-points, spin-polarised, 6 steps): 13 s on 16 vCPUs (AMD EPYC).", "PBEsol+U single point with band energies, 2 runs (24 atoms, 144 k-points, spin-polarised): 16 s (bands at 26 k-points) and 32 s (bands at 104 k-points) on 16 vCPUs (AMD EPYC).", "PBEsol+U DFPT permittivity and Born charges with their ground state (24 atoms, 105 k-points, further k-points of its own for the field's response, spin-polarised): 84 s on 16 vCPUs (AMD EPYC).", "phono3py and FourPhonon, phonon Boltzmann transport with three-phonon scattering and randomly sampled four-phonon processes, after a fit of force constants to given forces (12 atoms, 686 three-phonon q-points): 4.5 min on 16 vCPUs (AMD EPYC).", "Together these used 21 vCPU-hours."]}}